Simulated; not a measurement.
{"formula": "TlAsS2", "space_group": "P2_1/c", "property": "an insulator's quasiparticle gap, with spin–orbit coupling", "method": {"name": "G₀W₀ with spin–orbit coupling, starting from the crystal as relaxed in r²SCAN+rVV10", "program": "dft", "run_in": "G₀W₀ with spin–orbit coupling", "as_run": ["G₀W₀ from r²SCAN, by the DFT code, on the structure that r²SCAN+rVV10 relaxed in the DFT code, with the screening's full dependence on frequency and without phonons. Each band edge is then moved as spin–orbit coupling moves it in r²SCAN."], "by_quantity": ["band gap, least direct gap: G₀W₀ from r²SCAN, plus r²SCAN's shift by spin–orbit coupling"], "in_general": "One step of many-body perturbation theory corrects the band edges, usually r²SCAN's. With elements beyond Ni, each then moves as spin–orbit coupling moves it in r²SCAN. Excitons and phonons are left out. On 23 heavy-atom crystals it missed measured gaps by 0.2 eV on average and 0.9 at worst, mostly too wide. Beyond those, CsF's was 0.8 too narrow. Copper's filled d levels make gaps about 1 eV too narrow, probably partly because our basis is incomplete. The DFT code calculates the quasiparticle levels, and r²SCAN's with and without the coupling. Our own scripts extrapolate the first in plane waves and k-points, interpolate them onto the crystal's denser bands, and add the coupling's effect.", "caveats": ["No parameter was fitted to measurement, but r²SCAN is G₀W₀'s usual start here because it came nearest to measured gaps in tests, which may have included this crystal."]}, "notes": ["G₀W₀ from r²SCAN, by the DFT code, on the structure that r²SCAN+rVV10 relaxed in the DFT code, with the screening's full dependence on frequency and without phonons. Each band edge is then moved as spin–orbit coupling moves it in r²SCAN."], "caution": "Some of these results are doubtful; see the notes after them.", "structure": {"cell": {"a": 6.097, "b": 11.36, "c": 12.3, "beta": 104.65}, "sites": [["Tl", "4e", 0.165, 0.1864, 0.0539], ["Tl", "4e", 0.2677, 0.5572, 0.8992], ["As", "4e", 0.2244, 0.6648, 0.1941], ["As", "4e", 0.4635, 0.0886, 0.8632], ["S", "4e", 0.1874, 0.5577, 0.6497], ["S", "4e", 0.2679, 0.0388, 0.681], ["S", "4e", 0.2788, 0.6851, 0.3754], ["S", "4e", 0.421, 0.2109, 0.3319]], "relaxed_in": "r²SCAN+rVV10", "starting_structure": "a measured one from the Crystallography Open Database"}, "values": {"band_gap_by_G₀W₀_plus_r²SCAN's_shift_by_spin–orbit_coupling_in_eV": 2.43, "least_direct_gap_by_G₀W₀_plus_r²SCAN's_shift_by_spin–orbit_coupling_in_eV": 2.62, "excess_of_the_least_direct_gap_over_the_band_gap_by_G₀W₀_plus_r²SCAN's_shift_by_spin–orbit_coupling_in_eV": 0.19}, "notes_on_the_results": {"notes": ["Band gap in G₀W₀, with spin–orbit coupling: 2.43 eV, indirect, from a point near k = (0.42, 0, −0.42) to Γ. The least direct gap is 2.62 eV, at the zone-boundary point k = (0.5, 0, 0). Here k is in the reciprocal axes of the conventional cell. Without the coupling the band gap is 2.51 eV. The steps and the error that follow are of that gap.", "In r²SCAN without rVV10, G₀W₀'s two edge states lie 1.78 eV apart. With bare exact exchange in place of r²SCAN's exchange and correlation they would lie 7.1 eV apart, so screening takes back 4.6 eV. The quasiparticles' weights Z are 0.76 at the top and 0.79 at the bottom.", "Convergence: 8 k-points, with the screening and the empty bands cut off at 100 eV, give an unconverged 2.36 eV. Extrapolating the mesh, from 4 and 8 points, changes that by +0.02 eV. Extrapolating the basis, by runs with harder PAW files and cutoffs of up to 260 eV on a coarser mesh, and by a remainder that is fitted to higher cutoffs in small cells, changes it by +0.13 eV. An edge lies between the mesh's points, where the correction is interpolated. The numerical error is about ±0.06 eV, mostly from the basis."], "on_the_method": {"caveats": ["An edge lies between the mesh's points, where the correction is interpolated. The numerical error is about ±0.06 eV, mostly from the basis."], "uncertainty_of_the_calculation": {"band gap": "0.06 eV"}}}, "run_times": {"this_calculation": ["G₀W₀@r²SCAN quasiparticle energies with their ground state, 3 runs (32 atoms): from 25 s (2 k-points, 2,031 bands, 100 eV screening cutoff) to 60 s (2 k-points, 2,206 bands, 105 eV screening cutoff) on 16 vCPUs, summing to 2.4 min.", "G₀W₀@r²SCAN quasiparticle energies with their ground state, 3 runs (32 atoms): from 85 s (2 k-points, 4,159 bands, 165 eV screening cutoff) to 6.3 min (2 k-points, 8,038 bands, 260 eV screening cutoff) on 60 vCPUs (AMD EPYC), summing to 9.2 min.", "r²SCAN+rVV10 single point with band energies, 2 runs (32 atoms, 12 k-points, bands at 2 k-points): 8 to 10 s each on 16 vCPUs (AMD EPYC).", "r²SCAN single point (32 atoms, 12 k-points): 28 s on 4 vCPUs (Intel Xeon).", "r²SCAN single point (32 atoms, 54 k-points): 21 s on 16 vCPUs (Intel Xeon).", "r²SCAN single point with band energies, 3 runs (32 atoms, 12 k-points): from 12 s (bands at 17 k-points) to 46 s (bands at 63 k-points) on 16 vCPUs, summing to 84 s.", "r²SCAN single point with band energies (32 atoms, 12 k-points, bands at 2 k-points): 29 s on 4 vCPUs (Intel Xeon).", "r²SCAN+SOC single point with band energies (32 atoms, 12 k-points, with a search for the band edges over many further k-points): 65 s on 16 vCPUs (Intel Xeon).", "Together these used 11 vCPU-hours."]}}